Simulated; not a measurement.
{"material": "amorphous SiO₂/largely crystalline HfO₂ with an oxide layer of 75% P and 25% Dy", "family": "dipole layers between amorphous silica and largely crystalline hafnia", "design": {"dopant": "Dy", "codopant": "P", "share": 75}, "added_cations_1e14_per_cm2": {"Dy": 1.81, "P": 5.44}, "method": "Learned potentials made this structure. NEP89 quenched the two films, and PET-MAD relaxed them, and then, with every mass set to 25 u, melted the middle of the stack at 5000 K, held it at 3200 K for 4.5 ps, cooled it to 1400 K in 9 ps and then to 100 K, and relaxed it. r²SCAN in our DFT code at 500 eV (PAW, Γ point, dipole correction) then relaxed it for up to 12 steps, towards 0.12 eV/Å. Atoms tagged 0 stayed where the potentials put them, and those tagged 2 moved as one body. The undoped stacks' and crystalline oxides' values were calculated beforehand in our DFT code, with the same PAW files. A threshold shift is the vacuum step of a blank, which is the same stack with a layer of HfO₂, less this stack's. The learned potential is poor for open 4f shells, so it melted Y in place of Dy, and only the DFT relaxation tells the two apart. There Dy is trivalent, with its 4f electrons held in the core, so their levels are left out of the gap. In trials with P alone, no chain of bonds joined the silica to the hafnia in 3 of 16 cells. The shift of such a cell is that of two separate faces with the oxide between them, and not of a bonded gate stack.", "check_against_measurements": "This method missed its check: for six elements, differences between mean shifts were 0.32 V off, where 0.25 was allowed and predicting no change gives 0.44. That supports a large change's direction, and not its size. The other quantities are unchecked. Measured with Dy alone, in other stacks: about −0.25 V from a 1 nm cap, of which an unknown share reached the interface (Van Elshocht et al., Journal of Vacuum Science and Technology B 27, 209, 2009). No measured shift was compared for P.", "limits": "There is no silicon channel, gate metal or fixed charge, and the layer was put at the interface by hand. The potentials have no explicit long-range electrostatics. PET-MAD's energies favour large dipoles more than r²SCAN's do, so it probably exaggerates differences between layers. The slab's free faces can set its gap. The melt's height is fixed by an assumed volume for each oxide, which the added thickness mostly repeats.", "note": "This is one small glass. Its step scatters from glass to glass by 0.6 to 1.2 V, depending on the layer, so only the mean of many is a prediction. A state's shares are as our DFT code divides it among the atoms, and another division would give other shares.", "caution": "Some of these results are doubtful; see the notes after them.", "zero_of_the_shifts": "The blank only adds HfO₂ to HfO₂, which should shift nothing, yet its vacuum step lies 0.26 ± 0.05 V from that of the stack with no layer, for an unknown cause. So the zero of these shifts is unsure by about that much, and those from the blank were mostly more negative than the measured ones.", "threshold_shift_of_all_cells_V": {"mean": -0.463, "standard_error": 0.103, "cells": 126, "mean_from_the_stack_with_no_layer": -0.189}, "r2SCAN": {"vacuum_step_hafnia_less_silica_eV": -0.899, "slab_gap_eV": 3.864, "highest_filled_state_shares": {"O": 0.95, "Si": 0.0, "Hf": 0.0, "P": 0.04, "Dy": 0.01}, "lowest_empty_state_shares": {"O": 0.39, "Si": 0.0, "Hf": 0.61, "P": 0.0, "Dy": 0.0}, "threshold_shift_V": -0.396, "largest_force_left_eV_per_angstrom": 0.082, "dopants": {"Dy": {"effective_coordination_number": 5.42, "oxygen_bond_angstrom": 2.269, "share_of_its_oxygens_on_Si": 0.0, "share_of_its_oxygens_on_Hf": 0.5}, "P": {"effective_coordination_number": 3.92, "oxygen_bond_angstrom": 1.538, "share_of_its_oxygens_on_Si": 0.17, "share_of_its_oxygens_on_Hf": 0.58}}, "Si_O_Si_bridges": 46, "oxygens_on_one_Si": 4, "O_O_bonds": 0}, "structure_from_the_learned_potentials": {"cell_angstrom": [10.5, 10.5, 30.0], "elements": "O O Si O O O O Si O O O Si O O O Si O Si Si O O O O O O O Si O Si Si O O O Si O O Si O Si O Si O O O O Si O O Si O Si O O O O Si O O Si O O Si Si O O Si Si O Si Si O O O O Hf O O O O O O O O O Hf Hf O Hf Hf O O Hf O Hf O O O Hf O Hf Hf O O O O O O Hf Hf O O O Hf Hf O O Hf O Hf O O Hf O O O Hf O O O O Hf Hf O Hf O O O Hf O O O O Hf Hf O O O O O O P P O O P O O O P O P O P O O Dy Dy O O O", "tags": "10001001100001100100101100100110101011111001100111110011100001001111001122121112221222121112211211212121222122111212121122221221111222112111212111111111111111111111111111", "positions_angstrom": [[6.443, 8.956, 9.916], [10.329, 9.98, 5.446], [3.38, 1.358, 6.149], [6.757, 5.049, 8.343], [0.578, 9.45, 10.052], [6.169, 8.656, 5.645], [4.841, 9.188, 7.828], [3.573, 9.322, 11.847], [7.347, 7.121, 12.359], [3.032, 5.545, 5.22], [8.821, 7.913, 5.522], [7.364, 7.682, 6.189], [7.902, 3.769, 6.374], [8.663, 7.482, 10.202], [3.452, 1.928, 10.419], [0.332, 0.782, 6.264], [10.494, 8.426, 7.554], [4.335, 2.016, 9.081], [10.331, 9.633, 8.643], [9.469, 2.91, 8.37], [9.305, 4.056, 10.838], [4.723, 3.605, 8.97], [5.755, 5.68, 10.596], [5.436, 0.814, 9.294], [10.488, 4.592, 6.666], [1.016, 7.548, 5.255], [10.286, 3.452, 9.668], [3.54, 8.05, 5.883], [9.413, 3.357, 6.809], [6.209, 5.955, 12.152], [0.552, 3.536, 12.597], [0.295, 0.471, 7.868], [0.665, 2.278, 10.371], [10.304, 8.426, 5.924], [4.896, 5.93, 13.08], [1.853, 0.997, 5.828], [0.495, 9.619, 11.656], [9.649, 7.056, 17.63], [3.823, 1.701, 11.978], [8.988, 4.103, 13.746], [0.937, 2.086, 11.975], [9.912, 2.078, 5.942], [6.963, 6.157, 5.885], [6.698, 3.196, 10.482], [0.803, 4.624, 9.138], [3.625, 4.202, 5.987], [1.872, 6.428, 7.386], [1.978, 9.231, 12.147], [7.813, 8.474, 9.218], [3.863, 9.266, 10.242], [5.993, 4.404, 9.606], [0.169, 0.625, 12.23], [3.558, 1.579, 7.756], [3.666, 2.724, 5.297], [5.017, 2.672, 12.46], [5.128, 9.702, 9.323], [4.287, 0.203, 12.301], [4.324, 0.111, 5.682], [2.386, 6.914, 5.902], [5.187, 4.408, 6.354], [7.48, 7.823, 7.788], [8.878, 7.352, 11.815], [4.714, 9.126, 6.226], [2.556, 3.998, 7.21], [9.727, 8.726, 12.3], [9.781, 4.501, 12.352], [6.525, 3.104, 12.097], [2.387, 1.92, 12.646], [6.7, 4.818, 6.731], [1.29, 4.928, 7.622], [9.818, 6.111, 12.281], [8.749, 9.777, 8.986], [6.303, 5.786, 24.715], [1.052, 8.54, 22.954], [3.404, 1.798, 17.408], [1.044, 5.813, 22.763], [2.853, 4.804, 21.2], [9.335, 1.8, 20.613], [6.46, 4.512, 21.183], [4.556, 8.542, 22.943], [4.555, 0.567, 22.758], [6.303, 0.536, 24.71], [7.904, 5.598, 19.215], [2.8, 5.788, 24.709], [9.805, 9.66, 23.252], [8.051, 1.823, 24.348], [4.486, 3.566, 17.091], [8.051, 7.072, 24.345], [0.684, 0.882, 20.713], [5.269, 0.992, 16.849], [0.99, 10.268, 19.12], [4.552, 1.825, 24.341], [4.551, 3.291, 22.952], [4.954, 1.196, 20.795], [4.943, 8.61, 18.297], [9.802, 8.225, 24.78], [1.29, 2.666, 20.049], [7.962, 0.24, 20.409], [6.3, 8.228, 24.767], [4.712, 5.543, 20.688], [4.552, 7.077, 24.336], [6.2, 7.06, 20.698], [6.3, 2.977, 24.776], [6.733, 1.987, 20.548], [1.048, 3.288, 22.952], [9.8, 5.783, 24.715], [8.058, 8.537, 22.954], [10.203, 8.634, 19.048], [9.798, 4.407, 23.245], [9.799, 2.975, 24.772], [5.317, 5.566, 18.49], [6.732, 3.398, 18.181], [8.335, 6.512, 20.851], [2.799, 4.408, 23.245], [9.781, 9.829, 21.034], [2.806, 8.227, 24.766], [3.045, 9.148, 19.234], [9.806, 0.535, 24.724], [8.187, 3.547, 19.983], [2.786, 9.966, 21.088], [2.8, 2.976, 24.772], [2.805, 9.66, 23.241], [8.058, 0.561, 22.767], [4.554, 5.812, 22.759], [10.228, 7.196, 20.595], [1.051, 1.824, 24.344], [2.807, 0.536, 24.709], [7.433, 0.008, 15.598], [4.582, 3.545, 19.582], [6.101, 10.071, 21.042], [7.126, 1.506, 16.856], [6.302, 4.408, 23.246], [8.049, 3.284, 22.952], [1.049, 7.074, 24.344], [3.877, 0.824, 19.18], [7.856, 0.685, 18.49], [8.05, 5.811, 22.763], [1.58, 6.265, 20.46], [9.512, 1.727, 14.481], [3.432, 7.176, 20.294], [1.048, 0.565, 22.763], [1.542, 7.803, 18.928], [6.309, 9.66, 23.241], [6.47, 7.399, 18.75], [3.666, 9.695, 14.884], [9.428, 4.635, 21.13], [2.807, 10.107, 17.177], [1.14, 9.936, 15.175], [7.51, 2.943, 15.374], [7.348, 7.882, 16.932], [2.521, 10.341, 15.623], [4.186, 7.132, 13.839], [4.355, 8.161, 12.608], [8.089, 8.452, 19.596], [0.825, 3.481, 18.804], [7.608, 2.178, 12.923], [9.472, 9.359, 17.085], [1.664, 2.884, 17.666], [8.905, 7.945, 16.652], [1.218, 4.957, 19.012], [5.31, 4.008, 18.29], [6.893, 4.573, 12.612], [8.428, 2.723, 14.194], [2.801, 6.831, 14.195], [9.814, 3.382, 18.569], [5.514, 9.301, 16.084], [9.523, 10.019, 14.791], [2.678, 1.391, 15.588], [9.09, 7.854, 15.152], [5.211, 7.542, 14.891]]}, "structure_after_r2SCAN": {"cell_angstrom": [10.5, 10.5, 30.0], "elements": "O O Si O O O O Si O O O Si O O O Si O Si Si O O O O O O O Si O Si Si O O O Si O O Si O Si O Si O O O O Si O O Si O Si O O O O Si O O Si O O Si Si O O Si Si O Si Si O O O O Hf O O O O O O O O O Hf Hf O Hf Hf O O Hf O Hf O O O Hf O Hf Hf O O O O O O Hf Hf O O O Hf Hf O O Hf O Hf O O Hf O O O Hf O O O O Hf Hf O Hf O O O Hf O O O O Hf Hf O O O O O O P P O O P O O O P O P O P O O Dy Dy O O O", "tags": "10001001100001100100101100100110101011111001100111110011100001001111001122121112221222121112211211212121222122111212121122221221111222112111212111111111111111111111111111", "positions_angstrom": [[6.432, 8.964, 9.913], [10.329, 9.98, 5.446], [3.38, 1.358, 6.149], [6.757, 5.049, 8.343], [0.543, 9.456, 10.065], [6.169, 8.656, 5.645], [4.841, 9.188, 7.828], [3.522, 9.348, 11.819], [7.302, 7.145, 12.338], [3.032, 5.545, 5.22], [8.821, 7.913, 5.522], [7.364, 7.682, 6.189], [7.902, 3.769, 6.374], [8.64, 7.473, 10.192], [3.435, 1.926, 10.402], [0.332, 0.782, 6.264], [10.494, 8.426, 7.554], [4.334, 2.017, 9.079], [10.331, 9.633, 8.643], [9.469, 2.91, 8.37], [9.295, 4.07, 10.838], [4.723, 3.605, 8.97], [5.722, 5.686, 10.591], [5.44, 0.822, 9.29], [10.488, 4.592, 6.666], [1.016, 7.548, 5.255], [10.278, 3.466, 9.668], [3.54, 8.05, 5.883], [9.413, 3.357, 6.809], [6.172, 5.974, 12.148], [0.519, 3.535, 12.615], [0.295, 0.471, 7.868], [0.655, 2.295, 10.37], [10.304, 8.426, 5.924], [4.878, 5.949, 13.092], [1.853, 0.997, 5.828], [0.439, 9.649, 11.67], [9.159, 7.132, 17.516], [3.798, 1.705, 11.963], [8.946, 4.124, 13.75], [0.902, 2.095, 11.974], [9.912, 2.078, 5.942], [6.963, 6.157, 5.885], [6.697, 3.208, 10.474], [0.801, 4.631, 9.136], [3.625, 4.202, 5.987], [1.872, 6.428, 7.386], [1.934, 9.291, 12.13], [7.803, 8.482, 9.215], [3.832, 9.298, 10.215], [5.984, 4.414, 9.604], [0.091, 0.659, 12.219], [3.558, 1.579, 7.756], [3.666, 2.724, 5.297], [4.987, 2.686, 12.441], [5.12, 9.712, 9.32], [4.281, 0.209, 12.279], [4.324, 0.111, 5.682], [2.386, 6.914, 5.902], [5.187, 4.408, 6.354], [7.48, 7.823, 7.788], [8.84, 7.358, 11.807], [4.714, 9.126, 6.226], [2.556, 3.998, 7.21], [9.659, 8.75, 12.285], [9.757, 4.508, 12.36], [6.494, 3.124, 12.083], [2.358, 1.907, 12.623], [6.7, 4.818, 6.731], [1.29, 4.928, 7.622], [9.776, 6.121, 12.281], [8.741, 9.777, 8.968], [5.771, 6.009, 24.578], [0.521, 8.763, 22.817], [2.889, 1.842, 17.258], [0.512, 6.036, 22.626], [2.329, 4.975, 21.056], [8.849, 1.95, 20.456], [5.935, 4.722, 21.057], [4.025, 8.765, 22.806], [4.023, 0.79, 22.62], [5.771, 0.759, 24.573], [7.361, 5.741, 19.06], [2.268, 6.011, 24.572], [9.273, 9.883, 23.115], [7.519, 2.046, 24.21], [3.904, 3.645, 17.059], [7.52, 7.295, 24.208], [0.228, 0.978, 20.544], [4.784, 1.136, 16.684], [0.474, 10.401, 18.911], [4.021, 2.048, 24.204], [4.019, 3.514, 22.815], [4.453, 1.448, 20.644], [4.448, 8.681, 18.149], [9.27, 8.448, 24.642], [0.798, 2.79, 19.914], [7.457, 0.42, 20.28], [5.768, 8.45, 24.629], [4.188, 5.724, 20.577], [4.02, 7.3, 24.199], [5.668, 7.234, 20.531], [5.768, 3.2, 24.639], [6.273, 2.172, 20.416], [0.516, 3.511, 22.814], [9.268, 6.006, 24.578], [7.527, 8.76, 22.817], [9.691, 8.771, 18.911], [9.266, 4.63, 23.108], [9.267, 3.198, 24.635], [4.75, 5.615, 18.419], [6.199, 3.493, 18.048], [7.801, 6.672, 20.7], [2.267, 4.631, 23.108], [9.278, 9.988, 20.874], [2.274, 8.45, 24.629], [2.555, 9.241, 19.113], [9.274, 0.758, 24.586], [7.722, 3.68, 19.839], [2.157, 10.155, 20.939], [2.268, 3.199, 24.634], [2.274, 9.882, 23.104], [7.526, 0.784, 22.63], [4.022, 6.035, 22.622], [9.706, 7.346, 20.456], [0.519, 2.046, 24.206], [2.275, 0.758, 24.571], [6.98, 0.12, 15.472], [4.114, 3.548, 19.545], [5.58, 10.297, 20.91], [6.661, 1.625, 16.709], [5.771, 4.631, 23.109], [7.517, 3.507, 22.815], [0.518, 7.297, 24.206], [3.395, 0.906, 19.042], [7.366, 0.809, 18.34], [7.518, 6.034, 22.626], [1.038, 6.412, 20.308], [9.353, 1.755, 14.585], [2.902, 7.36, 20.192], [0.516, 0.788, 22.626], [1.026, 7.928, 18.796], [5.777, 9.883, 23.104], [5.98, 7.456, 18.582], [3.25, 9.766, 14.724], [8.904, 4.818, 20.988], [2.391, 10.097, 17.025], [0.726, 9.823, 15.043], [7.326, 3.049, 15.313], [6.876, 7.989, 16.792], [2.074, 10.33, 15.482], [3.988, 7.095, 13.738], [4.274, 8.147, 12.545], [7.579, 8.553, 19.447], [0.345, 3.6, 18.658], [7.579, 2.203, 12.907], [9.0, 9.428, 16.918], [1.166, 2.97, 17.528], [8.426, 7.998, 16.521], [0.736, 5.076, 18.86], [4.771, 4.058, 18.233], [6.857, 4.592, 12.603], [8.326, 2.778, 14.213], [2.589, 6.717, 13.881], [9.33, 3.521, 18.427], [5.035, 9.414, 16.017], [9.106, 10.048, 14.712], [2.123, 1.384, 15.466], [8.631, 7.88, 15.028], [4.808, 7.566, 14.924]]}, "notes_on_the_results": {"known_limit": "Where our DFT code holds a lanthanide's 4f shell in the core, it uses pslibrary's PAW files with an added f projector. That projector was set by agreement with VASP, so a repeat in VASP isn't wholly independent. "}, "run_times": ["melt and quench of 2 cells with the learned potential PET-MAD, 64 runs (170 atoms): 3,767 to 6,128 s each on 4 vCPUs (AMD EPYC).", "r²SCAN relaxation in our DFT code, 128 runs (170 atoms): 126 to 942 s each on 16 vCPUs (AMD EPYC, Intel Xeon).", "HSE06 single point in our DFT code, 4 runs (170 atoms): 458 to 932 s each on 16 vCPUs (AMD EPYC, Intel Xeon)."]}